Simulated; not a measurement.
{"material": "Pt₃Pb on β-Ga₂O₃(001)", "family": "contacts to zinc oxide and gallium oxide", "design": {"semiconductor": "beta-Ga2O3", "face": "(001)", "contact": "Pt3Pb"}, "name": "Pt₃Pb on β-Ga₂O₃(001)", "semiconductor": "beta-Ga2O3", "semiconductor_face": "(001)", "contact": "Pt3Pb", "contact_structure": "relaxed from COD 1523554", "contact_space_group": "Pm-3m", "spin": "none, so any magnetic order is left out", "terminating_element": null, "segregated_element": null, "method": "Periodic cells of alternating semiconductor and contact, each with two interfaces and its own orientation of the contact, which takes the strain. The learned potential PET-MAD chose each cell's endings and arrangement. The DFT code then relaxed all but the semiconductor's middle in r²SCAN (PAW, 480 eV). A barrier joins r²SCAN's Fermi level to the bulk's HSE06 band edges through the electrostatic potential in that middle. It and the interface energy are means of the cell's two interfaces. The interface energy is against the bulk semiconductor and the strained contact, whose strain energy is the learned potential's, at the chemical potentials given, which are in the middle of any range that is left free, and against the pure element for any added atoms. That with no reservoir has each cell at the potentials that favour it least, of those that the two crystals allow. A relaxation has settled once its forces are under 0.12 eV/Å and the next step promises under 0.03 eV, or once they are under 0.35 eV/Å and two steps have gained under 0.03 eV.", "check_against_measurements": {"summary": "This method failed its comparison with measurements on such contacts. Against published electron barriers of 28 contacts on ZnO and β-Ga₂O₃, it was 0.57 eV off (root mean square), and 0.28 eV too low on average. The difference between two contacts was 0.75 eV off, which is worse than the 0.25 eV of predicting none, as it makes barriers vary with the metal far more than measured ones do. Compounds and interface energies are unchecked. That comparison came before the search was made to favour stoichiometric faces, and a rerun of most of its cases was still worse than predicting none. The calculated gaps of ZnO and β-Ga₂O₃ are only 2.50 and 4.19 eV, against a measured 3.35 (as quoted in Allen's thesis, University of Canterbury, 2008) and 4.88 (as quoted by Mock et al., Physical Review B 96, 245205, 2017), so hole barriers are probably too low. So these values are this method's, and aren't known to be a real contact's.", "properties": {}}, "notes": ["every interface is clean and at 0 K; the search lets the outer 3 to 4 Å of each crystal mix, which for a reactive metal can take up most or all of the contact, as that may be only 11 Å thick", "the search is short and can miss the lowest arrangement, and the barriers have no image lowering or band bending", "the k-mesh is shifted to leave out the zone's centre, so states at a band's very edge aren't sampled; a negative barrier means that the Fermi level lies in the band, and its size is rough", "in choosing the cells, any more or less O than a stoichiometric face has was priced at whichever end of the semiconductor's range of chemical potentials favours it least"], "caution": "Some of these results are doubtful; see the notes after them.", "electron_barrier_eV": 1.35, "hole_barrier_eV": 2.83, "hse06_band_gap_eV": 4.19, "interface_energy_J_per_m2": 1.51, "interface_energy_with_no_reservoir_J_per_m2": 1.57, "values_are": "means over the cells", "cells_without_a_result": 0, "barrier_standard_error_eV": 0.22, "barrier_standard_error_is": "from these cells' scatter", "chemical_potentials_against_the_elements_eV": {"Ga": -2.61, "O": -1.74, "Pt": -0.08, "Pb": -0.24}, "cells": [{"contact_face": "(110)", "contact_strains_percent": [5.0, -0.2], "area_angstrom2": 74.5, "formula": "Ga64O96Pb13Pt38", "electron_barrier_eV": 1.57, "hole_barrier_eV": 2.61, "interface_energy_J_per_m2": 1.56, "rough_electron_barriers_at_the_semiconductors_upper_and_lower_faces_from_the_field_in_its_middle_eV": [1.47, 1.67], "k_mesh": [4, 2, 1], "largest_force_eV_per_angstrom": 0.097, "relaxation_settled": true, "thickest_mixed_layer_angstrom": 0.0, "contact_atoms": 51, "contact_atoms_over_3.6_angstrom_from_the_semiconductors": 31, "structure_from_the_learned_potential": {"lattice_angstrom": [[-6.077, 0.0, 0.0], [0.0, -12.256, 0.0], [-2.672, -0.388, 35.559]], "species": ["Pt", "Pt", "Pt", "Pt", "Pt", "Pt", "Pt", "Pt", "Pt", "Pb", "Pb", "Pb", "Pt", "Pt", "Pt", "Pt", "Pt", "O", "O", "O", "O", "Ga", "Ga", "Ga", "Ga", "O", "O", "O", "O", "Ga", "Ga", "Ga", "Ga", "O", "O", "O", "O", "O", "O", "O", "O", "Ga", "Ga", "Ga", "Ga", "O", "O", "O", "O", "Ga", "Ga", "Ga", "Ga", "O", "O", "O", "O", "O", "O", "O", "O", "Ga", "Ga", "Ga", "Ga", "O", "O", "O", "O", "Ga", "Ga", "Ga", "Ga", "O", "O", "O", "O", "O", "O", "O", "O", "Ga", "Ga", "Ga", "Ga", "O", "O", "O", "O", "Ga", "Ga", "Ga", "Ga", "O", "O", "O", "O", "O", "O", "O", "O", "Ga", "Ga", "Ga", "Ga", "O", "O", "O", "O", "Ga", "Ga", "Ga", "Ga", "O", "O", "O", "O", "O", "O", "O", "O", "Ga", "Ga", "Ga", "Ga", "O", "O", "O", "O", "Ga", "Ga", "Ga", "Ga", "O", "O", "O", "O", "O", "O", "O", "O", "Ga", "Ga", "Ga", "Ga", "O", "O", "O", "O", "Ga", "Ga", "Ga", "Ga", "O", "O", "O", "O", "O", "O", "O", "O", "Ga", "Ga", "Ga", "Ga", "O", "O", "O", "Ga", "O", "Ga", "Ga", "Ga", "O", "O", "O", "O", "Pt", "Pt", "Pt", "Pt", "Pb", "Pb", "Pb", "Pb", "Pt", "Pt", "Pt", "Pt", "Pt", "Pt", "Pt", "Pt", "Pb", "Pb", "Pb", "Pt", "Pt", "Pt", "Pt", "Pt", "Pt", "Pt", "Pt", "Pt", "Pb", "Pb", "Pb", "Pt", "Pt", "Pt"], "cartesian_positions_angstrom": [[-1.673, -9.272, -15.245], [-4.945, -9.228, -15.248], [-1.792, -5.154, -14.993], [-1.71, -1.036, -14.928], [-4.91, -1.031, -14.874], [-5.081, -5.261, -14.79], [-3.304, -7.231, -14.079], [-3.219, -11.248, -13.687], [-3.313, -3.058, -13.613], [-0.283, -3.227, -13.288], [-0.179, -11.224, -13.117], [-0.127, -6.821, -12.744], [-1.837, -8.974, -12.567], [-4.537, -9.051, -12.561], [-2.672, -5.31, -12.494], [-1.937, -1.188, -12.157], [-4.626, -1.337, -12.02], [-6.016, -6.006, -10.688], [-2.957, -6.032, -10.674], [-1.592, -12.104, -10.638], [-4.664, -12.092, -10.629], [-2.972, -2.659, -10.276], [-5.949, -2.673, -10.171], [-1.592, -8.928, -10.136], [-4.584, -8.934, -10.129], [-1.424, -3.702, -10.105], [-4.458, -3.758, -10.004], [-0.054, -9.898, -9.779], [-3.088, -9.923, -9.678], [-4.512, -5.67, -9.557], [-1.44, -5.651, -9.533], [-3.105, -11.821, -9.474], [-0.068, -11.799, -9.44], [-4.541, -7.567, -8.843], [-1.511, -7.571, -8.835], [-3.055, -1.452, -8.818], [-0.016, -1.447, -8.792], [-3.014, -5.496, -8.145], [-6.064, -5.488, -8.137], [-4.581, -11.65, -8.06], [-1.531, -11.651, -8.065], [-3.024, -7.396, -7.43], [-6.066, -7.401, -7.43], [-1.538, -1.296, -7.405], [-4.569, -1.289, -7.396], [-1.529, -3.212, -7.157], [-4.568, -3.204, -7.136], [-6.066, -9.304, -7.074], [-3.029, -9.295, -7.04], [-3.049, -4.19, -6.811], [-0.01, -4.184, -6.799], [-1.511, -10.297, -6.782], [-4.546, -10.297, -6.78], [-4.55, -7.02, -6.268], [-3.048, -0.934, -6.258], [-1.507, -7.019, -6.265], [-0.015, -0.94, -6.257], [-4.557, -10.785, -5.016], [-3.04, -4.638, -5.034], [-1.517, -10.784, -5.018], [-0.002, -4.641, -5.029], [-4.557, -7.505, -4.484], [-3.038, -1.377, -4.484], [-1.519, -7.505, -4.484], [0.0, -1.377, -4.484], [-4.557, -2.371, -4.196], [-3.038, -8.498, -4.196], [-1.519, -2.371, -4.196], [0.0, -8.498, -4.196], [-4.557, -4.28, -3.866], [-3.038, -10.408, -3.866], [-1.519, -4.28, -3.866], [0.0, -10.408, -3.866], [-4.557, -6.171, -3.178], [-3.038, -0.043, -3.178], [-1.519, -6.171, -3.178], [0.0, -0.043, -3.178], [-4.557, -10.242, -2.462], [-3.038, -4.115, -2.462], [-1.519, -10.242, -2.462], [0.0, -4.115, -2.462], [-4.557, -12.133, -1.775], [-3.038, -6.005, -1.775], [-1.519, -12.133, -1.775], [0.0, -6.005, -1.775], [-4.557, -1.787, -1.445], [-3.038, -7.915, -1.445], [-1.519, -1.787, -1.445], [0.0, -7.915, -1.445], [-4.557, -8.908, -1.156], [-3.038, -2.78, -1.156], [-1.519, -8.908, -1.156], [0.0, -2.78, -1.156], [-4.557, -5.652, -0.616], [-3.038, -11.78, -0.616], [-1.519, -5.652, -0.616], [0.0, -11.78, -0.616], [-4.557, -9.376, 0.616], [-3.038, -3.248, 0.616], [-1.519, -9.376, 0.616], [0.0, -3.248, 0.616], [-4.557, -6.119, 1.156], [-3.038, -12.247, 1.156], [-1.519, -6.119, 1.156], [0.0, -12.247, 1.156], [-4.557, -0.985, 1.445], [-3.038, -7.113, 1.445], [-1.519, -0.985, 1.445], [0.0, -7.113, 1.445], [-4.557, -2.894, 1.775], [-3.038, -9.022, 1.775], [-1.519, -2.894, 1.775], [0.0, -9.022, 1.775], [-4.557, -4.785, 2.462], [-3.038, -10.913, 2.462], [-1.519, -4.785, 2.462], [0.0, -10.913, 2.462], [-4.557, -8.857, 3.178], [-3.038, -2.729, 3.178], [-1.519, -8.857, 3.178], [0.0, -2.729, 3.178], [-4.557, -10.747, 3.866], [-3.038, -4.619, 3.866], [-1.519, -10.747, 3.866], [0.0, -4.619, 3.866], [-4.557, -0.401, 4.196], [-3.038, -6.529, 4.196], [-1.519, -0.401, 4.196], [0.0, -6.529, 4.196], [-4.557, -7.522, 4.484], [-3.038, -1.394, 4.484], [-1.519, -7.522, 4.484], [0.0, -1.394, 4.484], [-4.559, -4.243, 5.017], [-3.038, -10.383, 5.03], [-1.519, -4.245, 5.019], [0.002, -10.381, 5.03], [-4.567, -8.002, 6.268], [-3.035, -1.839, 6.257], [-1.519, -8.002, 6.272], [0.007, -1.833, 6.257], [-4.558, -4.732, 6.778], [-1.526, -4.734, 6.781], [-6.069, -10.841, 6.801], [-3.032, -10.835, 6.805], [-3.043, -5.738, 7.043], [-6.08, -5.718, 7.086], [-1.512, -11.821, 7.124], [-4.551, -11.816, 7.148], [-1.517, -1.477, 7.395], [-4.546, -1.475, 7.402], [-0.004, -7.623, 7.435], [-3.047, -7.639, 7.433], [-1.506, -3.377, 8.06], [-4.556, -3.379, 8.061], [-3.054, -9.53, 8.136], [-0.004, -9.538, 8.149], [-6.071, -1.328, 8.788], [-4.568, -7.46, 8.845], [-3.036, -1.317, 8.818], [-1.52, -7.46, 8.85], [-6.046, -3.226, 9.423], [-3.002, -3.2, 9.471], [-1.524, -9.364, 9.541], [-4.61, -9.39, 9.554], [-3.01, -5.099, 9.676], [0.017, -5.122, 9.805], [-1.575, -11.271, 9.965], [-4.513, -6.083, 10.115], [-4.629, -11.324, 10.083], [-0.091, -0.106, 10.175], [-1.523, -6.095, 10.147], [-3.077, -0.084, 10.266], [-3.071, -9.057, 10.647], [-4.531, -2.94, 10.628], [-1.451, -2.928, 10.636], [-0.026, -9.034, 10.733], [-1.566, -1.38, 12.003], [-4.279, -1.556, 12.128], [-4.271, -6.074, 12.549], [-1.698, -6.1, 12.584], [-2.972, -8.696, 12.737], [-6.01, -8.104, 12.762], [-6.061, -3.799, 12.957], [-5.952, -11.834, 13.282], [-2.948, -11.88, 13.532], [-2.959, -3.727, 13.62], [-4.611, -9.777, 14.705], [-1.327, -1.63, 14.861], [-4.555, -1.619, 14.898], [-1.325, -9.782, 14.701], [-1.328, -5.522, 15.181], [-4.652, -5.507, 15.12], [-2.977, -7.583, 16.167], [-2.958, -11.805, 16.271], [-2.949, -3.508, 16.385], [-6.005, -7.712, 16.054], [-6.002, -11.807, 16.247], [-5.998, -3.46, 16.396], [-1.493, -5.524, 17.96], [-4.438, -5.516, 17.845], [-1.495, -9.693, 17.503], [-4.435, -9.692, 17.51], [-1.455, -1.48, 17.795], [-4.469, -1.487, 17.796], [-6.002, -7.67, 18.815], [-6.004, -11.657, 19.124], [-6.041, -3.5, 19.218], [-2.996, -7.595, 19.125], [-2.944, -11.74, 19.204], [-2.97, -3.47, 19.343]]}, "structure_relaxed_in_r2scan": {"lattice_angstrom": [[-6.077, 0.0, 0.0], [0.0, -12.256, 0.0], [-2.661, -0.409, 35.594]], "species": ["Pt", "Pt", "Pt", "Pt", "Pt", "Pt", "Pt", "Pt", "Pt", "Pb", "Pb", "Pb", "Pt", "Pt", "Pt", "Pt", "Pt", "O", "O", "O", "O", "Ga", "Ga", "Ga", "Ga", "O", "O", "O", "O", "Ga", "Ga", "Ga", "Ga", "O", "O", "O", "O", "O", "O", "O", "O", "Ga", "Ga", "Ga", "Ga", "O", "O", "O", "O", "Ga", "Ga", "Ga", "Ga", "O", "O", "O", "O", "O", "O", "O", "O", "Ga", "Ga", "Ga", "Ga", "O", "O", "O", "O", "Ga", "Ga", "Ga", "Ga", "O", "O", "O", "O", "O", "O", "O", "O", "Ga", "Ga", "Ga", "Ga", "O", "O", "O", "O", "Ga", "Ga", "Ga", "Ga", "O", "O", "O", "O", "O", "O", "O", "O", "Ga", "Ga", "Ga", "Ga", "O", "O", "O", "O", "Ga", "Ga", "Ga", "Ga", "O", "O", "O", "O", "O", "O", "O", "O", "Ga", "Ga", "Ga", "Ga", "O", "O", "O", "O", "Ga", "Ga", "Ga", "Ga", "O", "O", "O", "O", "O", "O", "O", "O", "Ga", "Ga", "Ga", "Ga", "O", "O", "O", "O", "Ga", "Ga", "Ga", "Ga", "O", "O", "O", "O", "O", "O", "O", "O", "Ga", "Ga", "Ga", "Ga", "O", "O", "O", "Ga", "O", "Ga", "Ga", "Ga", "O", "O", "O", "O", "Pt", "Pt", "Pt", "Pt", "Pb", "Pb", "Pb", "Pb", "Pt", "Pt", "Pt", "Pt", "Pt", "Pt", "Pt", "Pt", "Pb", "Pb", "Pb", "Pt", "Pt", "Pt", "Pt", "Pt", "Pt", "Pt", "Pt", "Pt", "Pb", "Pb", "Pb", "Pt", "Pt", "Pt"], "cartesian_positions_angstrom": [[-1.681, -9.201, -15.29], [-4.961, -9.149, -15.306], [-1.871, -5.096, -15.019], [-1.729, -0.959, -14.956], [-4.891, -0.931, -14.876], [-5.194, -5.255, -14.763], [-3.359, -7.186, -14.075], [-3.193, -11.196, -13.761], [-3.377, -3.101, -13.608], [-0.312, -3.131, -13.36], [-0.201, -11.21, -13.12], [-0.107, -6.818, -12.685], [-1.826, -8.942, -12.612], [-4.546, -9.06, -12.612], [-2.587, -5.324, -12.487], [-1.944, -1.177, -12.178], [-4.675, -1.355, -12.014], [-5.997, -5.99, -10.668], [-2.931, -6.008, -10.656], [-1.595, -12.139, -10.622], [-4.668, -12.106, -10.623], [-2.972, -2.649, -10.276], [-5.941, -2.672, -10.184], [-1.586, -8.928, -10.163], [-4.584, -8.944, -10.154], [-1.423, -3.696, -10.093], [-4.447, -3.759, -9.971], [-0.053, -9.911, -9.786], [-3.083, -9.927, -9.698], [-4.49, -5.669, -9.548], [-1.429, -5.646, -9.511], [-3.108, -11.816, -9.47], [-0.068, -11.804, -9.438], [-4.534, -7.573, -8.849], [-1.5, -7.577, -8.836], [-3.053, -1.454, -8.811], [-0.013, -1.456, -8.785], [-3.008, -5.496, -8.134], [-6.056, -5.486, -8.131], [-4.578, -11.65, -8.058], [-1.532, -11.651, -8.064], [-3.018, -7.398, -7.437], [-6.06, -7.403, -7.438], [-1.536, -1.293, -7.409], [-4.568, -1.287, -7.401], [-1.527, -3.209, -7.143], [-4.565, -3.201, -7.116], [-6.064, -9.303, -7.073], [-3.027, -9.295, -7.046], [-3.047, -4.185, -6.807], [-0.007, -4.179, -6.796], [-1.509, -10.292, -6.787], [-4.544, -10.292, -6.784], [-4.545, -7.032, -6.27], [-3.046, -0.941, -6.257], [-1.502, -7.032, -6.266], [-0.013, -0.944, -6.255], [-4.556, -10.772, -5.016], [-3.039, -4.631, -5.029], [-1.517, -10.77, -5.018], [-0.002, -4.633, -5.024], [-4.557, -7.505, -4.484], [-3.038, -1.377, -4.484], [-1.519, -7.505, -4.484], [0.0, -1.377, -4.484], [-4.557, -2.371, -4.196], [-3.038, -8.498, -4.196], [-1.519, -2.371, -4.196], [0.0, -8.498, -4.196], [-4.557, -4.28, -3.866], [-3.038, -10.408, -3.866], [-1.519, -4.28, -3.866], [0.0, -10.408, -3.866], [-4.557, -6.171, -3.178], [-3.038, -0.043, -3.178], [-1.519, -6.171, -3.178], [0.0, -0.043, -3.178], [-4.557, -10.242, -2.462], [-3.038, -4.115, -2.462], [-1.519, -10.242, -2.462], [0.0, -4.115, -2.462], [-4.557, -12.133, -1.775], [-3.038, -6.005, -1.775], [-1.519, -12.133, -1.775], [0.0, -6.005, -1.775], [-4.557, -1.787, -1.445], [-3.038, -7.915, -1.445], [-1.519, -1.787, -1.445], [0.0, -7.915, -1.445], [-4.557, -8.908, -1.156], [-3.038, -2.78, -1.156], [-1.519, -8.908, -1.156], [0.0, -2.78, -1.156], [-4.557, -5.652, -0.616], [-3.038, -11.78, -0.616], [-1.519, -5.652, -0.616], [0.0, -11.78, -0.616], [-4.557, -9.376, 0.616], [-3.038, -3.248, 0.616], [-1.519, -9.376, 0.616], [0.0, -3.248, 0.616], [-4.557, -6.119, 1.156], [-3.038, -12.247, 1.156], [-1.519, -6.119, 1.156], [0.0, -12.247, 1.156], [-4.557, -0.985, 1.445], [-3.038, -7.113, 1.445], [-1.519, -0.985, 1.445], [0.0, -7.113, 1.445], [-4.557, -2.894, 1.775], [-3.038, -9.022, 1.775], [-1.519, -2.894, 1.775], [0.0, -9.022, 1.775], [-4.557, -4.785, 2.462], [-3.038, -10.913, 2.462], [-1.519, -4.785, 2.462], [0.0, -10.913, 2.462], [-4.557, -8.857, 3.178], [-3.038, -2.729, 3.178], [-1.519, -8.857, 3.178], [0.0, -2.729, 3.178], [-4.557, -10.747, 3.866], [-3.038, -4.619, 3.866], [-1.519, -10.747, 3.866], [0.0, -4.619, 3.866], [-4.557, -0.401, 4.196], [-3.038, -6.529, 4.196], [-1.519, -0.401, 4.196], [0.0, -6.529, 4.196], [-4.557, -7.522, 4.484], [-3.038, -1.394, 4.484], [-1.519, -7.522, 4.484], [0.0, -1.394, 4.484], [-4.558, -4.26, 5.018], [-3.038, -10.394, 5.03], [-1.519, -4.261, 5.02], [0.002, -10.392, 5.028], [-4.567, -8.001, 6.27], [-3.034, -1.831, 6.256], [-1.52, -8.002, 6.274], [0.008, -1.826, 6.254], [-4.559, -4.745, 6.78], [-1.525, -4.748, 6.783], [-6.072, -10.846, 6.8], [-3.034, -10.842, 6.806], [-3.043, -5.747, 7.049], [-6.079, -5.732, 7.083], [-1.514, -11.822, 7.112], [-4.553, -11.818, 7.138], [-1.516, -1.477, 7.397], [-4.546, -1.476, 7.404], [-0.003, -7.634, 7.444], [-3.047, -7.647, 7.442], [-1.506, -3.38, 8.049], [-4.553, -3.382, 8.048], [-3.056, -9.54, 8.144], [-0.002, -9.549, 8.157], [-6.071, -1.318, 8.776], [-4.564, -7.469, 8.85], [-3.03, -1.309, 8.806], [-1.52, -7.468, 8.857], [-6.044, -3.219, 9.415], [-2.999, -3.202, 9.448], [-1.522, -9.381, 9.542], [-4.6, -9.408, 9.556], [-3.011, -5.096, 9.681], [0.015, -5.109, 9.792], [-1.574, -11.288, 9.959], [-4.519, -6.078, 10.117], [-4.622, -11.345, 10.085], [-0.091, -0.122, 10.192], [-1.519, -6.087, 10.153], [-3.072, -0.113, 10.286], [-3.064, -9.094, 10.657], [-4.522, -2.89, 10.577], [-1.456, -2.897, 10.602], [-0.019, -9.062, 10.731], [-1.534, -1.401, 12.005], [-4.299, -1.625, 12.156], [-4.284, -6.022, 12.557], [-1.716, -6.072, 12.602], [-2.974, -8.71, 12.731], [-6.008, -8.058, 12.706], [-6.093, -3.806, 13.09], [-5.938, -11.938, 13.357], [-2.94, -11.898, 13.57], [-2.989, -3.767, 13.682], [-4.621, -9.831, 14.591], [-1.344, -1.69, 14.887], [-4.535, -1.684, 14.933], [-1.318, -9.827, 14.581], [-1.349, -5.591, 15.24], [-4.703, -5.544, 15.137], [-3.011, -7.591, 16.177], [-2.959, -11.82, 16.295], [-2.947, -3.521, 16.439], [-6.016, -7.784, 15.962], [-6.008, -11.822, 16.265], [-6.02, -3.487, 16.482], [-1.471, -5.459, 18.041], [-4.398, -5.446, 17.852], [-1.497, -9.684, 17.442], [-4.45, -9.686, 17.447], [-1.456, -1.468, 17.817], [-4.478, -1.468, 17.808], [-5.986, -7.638, 18.809], [-5.994, -11.593, 19.108], [-6.022, -3.432, 19.293], [-3.005, -7.556, 19.099], [-2.923, -11.702, 19.205], [-2.951, -3.411, 19.391]]}}, {"contact_face": "(100)", "contact_strains_percent": [5.9, 5.0], "area_angstrom2": 74.5, "formula": "Ga64O96Pb17Pt38", "electron_barrier_eV": 1.13, "hole_barrier_eV": 3.05, "interface_energy_J_per_m2": 1.45, "k_mesh": [4, 2, 1], "largest_force_eV_per_angstrom": 0.111, "relaxation_settled": true, "thickest_mixed_layer_angstrom": 0.0, "contact_atoms": 55, "contact_atoms_over_3.6_angstrom_from_the_semiconductors": 40, "structure_from_the_learned_potential": {"lattice_angstrom": [[-6.077, 0.0, 0.0], [0.0, -12.256, 0.0], [-2.104, -1.949, 36.836]], "species": ["Pt", "Pt", "Pt", "Pt", "Pt", "Pt", "Pt", "Pt", "Pb", "Pt", "Pt", "Pb", "Pb", "Pb", "Pb", "Pt", "O", "O", "O", "O", "Ga", "Ga", "Ga", "O", "O", "O", "Ga", "Ga", "Ga", "Ga", "O", "Ga", "O", "O", "O", "O", "O", "O", "O", "O", "Ga", "Ga", "Ga", "Ga", "O", "O", "O", "O", "Ga", "Ga", "Ga", "Ga", "O", "O", "O", "O", "O", "O", "O", "O", "Ga", "Ga", "Ga", "Ga", "O", "O", "O", "O", "Ga", "Ga", "Ga", "Ga", "O", "O", "O", "O", "O", "O", "O", "O", "Ga", "Ga", "Ga", "Ga", "O", "O", "O", "O", "Ga", "Ga", "Ga", "Ga", "O", "O", "O", "O", "O", "O", "O", "O", "Ga", "Ga", "Ga", "Ga", "O", "O", "O", "O", "Ga", "Ga", "Ga", "Ga", "O", "O", "O", "O", "O", "O", "O", "O", "Ga", "Ga", "Ga", "Ga", "O", "O", "O", "O", "Ga", "Ga", "Ga", "Ga", "O", "O", "O", "O", "O", "O", "O", "O", "Ga", "Ga", "Ga", "Ga", "O", "O", "O", "O", "Ga", "Ga", "Ga", "Ga", "O", "O", "O", "O", "O", "O", "O", "O", "Ga", "Ga", "Ga", "Ga", "O", "O", "O", "O", "Ga", "Ga", "Ga", "Ga", "O", "O", "O", "O", "Pb", "Pb", "Pb", "Pb", "Pt", "Pt", "Pt", "Pt", "Pt", "Pt", "Pt", "Pt", "Pt", "Pt", "Pt", "Pt", "Pb", "Pt", "Pb", "Pt", "Pb", "Pt", "Pb", "Pt", "Pt", "Pt", "Pt", "Pt", "Pt", "Pt", "Pt", "Pt", "Pb", "Pt", "Pb", "Pt", "Pb", "Pt", "Pb"], "cartesian_positions_angstrom": [[-2.941, -9.672, -14.774], [-0.096, -9.673, -14.772], [-6.054, -0.225, -14.732], [-3.061, -0.227, -14.726], [-3.19, -3.006, -14.713], [-5.92, -2.993, -14.729], [-5.994, -6.879, -14.676], [-3.117, -6.87, -14.667], [-1.506, -4.864, -13.567], [-1.517, -11.004, -12.804], [-4.556, -8.377, -12.801], [-4.556, -11.159, -12.706], [-1.515, -8.175, -12.493], [-1.516, -1.592, -12.609], [-4.553, -5.444, -12.364], [-4.56, -2.539, -12.337], [-1.523, -12.022, -10.805], [-4.561, -12.173, -10.731], [-3.098, -5.976, -10.66], [-6.015, -5.974, -10.663], [-4.558, -8.729, -10.369], [-3.165, -2.802, -10.224], [-5.948, -2.803, -10.22], [-1.519, -3.698, -10.097], [-6.02, -9.898, -9.958], [-3.098, -9.899, -9.954], [-1.521, -9.194, -9.502], [-1.518, -5.623, -9.644], [-3.061, -11.844, -9.595], [-6.061, -11.843, -9.596], [-4.556, -3.82, -9.513], [-4.557, -5.718, -9.357], [-3.018, -1.444, -8.889], [-0.023, -1.444, -8.889], [-4.559, -7.615, -8.821], [-1.52, -7.544, -8.796], [-1.521, -11.584, -8.194], [-4.559, -11.654, -8.138], [-0.034, -5.525, -8.062], [-3.006, -5.525, -8.06], [-1.52, -1.296, -7.475], [-4.559, -1.261, -7.42], [-3.032, -7.386, -7.39], [-0.007, -7.387, -7.391], [-1.52, -3.192, -7.161], [-0.042, -9.342, -7.176], [-2.997, -9.341, -7.175], [-4.558, -3.136, -6.983], [-4.558, -10.299, -6.853], [0.001, -4.161, -6.791], [-3.041, -4.161, -6.791], [-1.52, -10.381, -6.751], [-4.558, -7.08, -6.264], [-3.018, -0.892, -6.282], [-1.519, -7.065, -6.246], [-0.022, -0.892, -6.282], [-4.558, -10.734, -5.064], [-3.034, -4.652, -5.025], [-1.519, -10.802, -5.004], [-0.005, -4.652, -5.025], [-4.557, -7.505, -4.484], [-3.038, -1.377, -4.484], [-1.519, -7.505, -4.484], [0.0, -1.377, -4.484], [-4.557, -2.371, -4.196], [-3.038, -8.498, -4.196], [-1.519, -2.371, -4.196], [0.0, -8.498, -4.196], [-4.557, -4.28, -3.866], [-3.038, -10.408, -3.866], [-1.519, -4.28, -3.866], [0.0, -10.408, -3.866], [-4.557, -6.171, -3.178], [-3.038, -0.043, -3.178], [-1.519, -6.171, -3.178], [0.0, -0.043, -3.178], [-4.557, -10.242, -2.462], [-3.038, -4.115, -2.462], [-1.519, -10.242, -2.462], [0.0, -4.115, -2.462], [-4.557, -12.133, -1.775], [-3.038, -6.005, -1.775], [-1.519, -12.133, -1.775], [0.0, -6.005, -1.775], [-4.557, -1.787, -1.445], [-3.038, -7.915, -1.445], [-1.519, -1.787, -1.445], [0.0, -7.915, -1.445], [-4.557, -8.908, -1.156], [-3.038, -2.78, -1.156], [-1.519, -8.908, -1.156], [0.0, -2.78, -1.156], [-4.557, -5.652, -0.616], [-3.038, -11.78, -0.616], [-1.519, -5.652, -0.616], [0.0, -11.78, -0.616], [-4.557, -9.376, 0.616], [-3.038, -3.248, 0.616], [-1.519, -9.376, 0.616], [0.0, -3.248, 0.616], [-4.557, -6.119, 1.156], [-3.038, -12.247, 1.156], [-1.519, -6.119, 1.156], [0.0, -12.247, 1.156], [-4.557, -0.985, 1.445], [-3.038, -7.113, 1.445], [-1.519, -0.985, 1.445], [0.0, -7.113, 1.445], [-4.557, -2.894, 1.775], [-3.038, -9.022, 1.775], [-1.519, -2.894, 1.775], [0.0, -9.022, 1.775], [-4.557, -4.785, 2.462], [-3.038, -10.913, 2.462], [-1.519, -4.785, 2.462], [0.0, -10.913, 2.462], [-4.557, -8.857, 3.178], [-3.038, -2.729, 3.178], [-1.519, -8.857, 3.178], [0.0, -2.729, 3.178], [-4.557, -10.747, 3.866], [-3.038, -4.619, 3.866], [-1.519, -10.747, 3.866], [0.0, -4.619, 3.866], [-4.557, -0.401, 4.196], [-3.038, -6.529, 4.196], [-1.519, -0.401, 4.196], [0.0, -6.529, 4.196], [-4.557, -7.522, 4.484], [-3.038, -1.394, 4.484], [-1.519, -7.522, 4.484], [0.0, -1.394, 4.484], [-4.56, -4.263, 5.039], [-3.036, -10.396, 5.042], [-1.521, -4.241, 5.019], [0.002, -10.373, 5.026], [-4.574, -7.995, 6.266], [-3.025, -1.833, 6.276], [-1.521, -7.997, 6.262], [0.011, -1.843, 6.264], [-1.532, -4.71, 6.775], [-6.064, -10.84, 6.782], [-3.026, -10.864, 6.813], [-4.567, -4.723, 6.814], [-3.041, -5.723, 7.1], [-4.557, -11.831, 7.144], [-1.495, -11.828, 7.153], [-0.021, -5.707, 7.135], [-3.055, -7.638, 7.4], [-1.504, -1.492, 7.415], [-6.083, -7.626, 7.411], [-4.542, -1.494, 7.419], [-3.048, -9.516, 8.106], [-1.498, -3.39, 8.096], [-4.549, -3.374, 8.101], [-0.016, -9.539, 8.137], [-6.068, -1.327, 8.815], [-1.52, -7.473, 8.805], [-3.024, -1.29, 8.876], [-4.58, -7.447, 8.847], [-2.964, -3.164, 9.485], [-4.618, -9.333, 9.502], [-1.597, -9.365, 9.557], [-6.009, -3.235, 9.571], [-2.989, -5.104, 9.82], [-4.574, -11.265, 9.98], [-1.643, -11.281, 10.001], [-5.944, -5.154, 9.933], [-1.449, -6.028, 9.917], [-0.062, -12.162, 9.966], [-4.429, -6.227, 10.289], [-3.125, -0.157, 10.412], [-3.125, -8.96, 10.648], [-4.469, -2.863, 10.675], [-1.451, -2.936, 10.698], [-0.085, -9.05, 10.722], [-0.665, -1.348, 12.314], [-0.638, -6.952, 12.459], [-3.635, -3.805, 12.544], [-3.604, -9.972, 12.57], [-3.81, -6.614, 12.651], [-0.363, -9.935, 12.658], [-3.37, -0.631, 12.877], [-2.184, -8.298, 14.402], [-5.14, -2.333, 14.428], [-1.897, -11.225, 14.461], [-5.326, -5.244, 14.479], [-1.982, -2.58, 14.444], [-5.156, -8.253, 14.465], [-2.074, -5.44, 14.568], [-5.253, -11.599, 14.48], [-0.582, -3.899, 16.495], [-3.665, -3.956, 16.4], [-3.514, -0.716, 16.143], [-0.653, -0.818, 16.28], [-0.547, -9.866, 16.4], [-3.671, -9.919, 16.299], [-3.656, -6.934, 16.469], [-0.588, -6.917, 16.439], [-5.156, -5.468, 18.417], [-5.078, -2.194, 18.118], [-2.18, -2.278, 18.169], [-2.124, -11.464, 18.158], [-5.107, -11.538, 18.139], [-5.179, -8.427, 18.389], [-2.069, -8.432, 18.359], [-2.1, -5.451, 18.405], [-0.564, -3.666, 20.023], [-3.636, -3.758, 20.168], [-3.619, -0.778, 20.065], [-0.59, -0.767, 20.094], [-0.575, -10.16, 20.125], [-3.628, -10.008, 20.141], [-3.609, -6.939, 20.316], [-0.592, -6.934, 20.455]]}, "structure_relaxed_in_r2scan": {"lattice_angstrom": [[-6.077, 0.0, 0.0], [0.0, -12.256, 0.0], [-2.114, -1.844, 36.84]], "species": ["Pt", "Pt", "Pt", "Pt", "Pt", "Pt", "Pt", "Pt", "Pb", "Pt", "Pt", "Pb", "Pb", "Pb", "Pb", "Pt", "O", "O", "O", "O", "Ga", "Ga", "Ga", "O", "O", "O", "Ga", "Ga", "Ga", "Ga", "O", "Ga", "O", "O", "O", "O", "O", "O", "O", "O", "Ga", "Ga", "Ga", "Ga", "O", "O", "O", "O", "Ga", "Ga", "Ga", "Ga", "O", "O", "O", "O", "O", "O", "O", "O", "Ga", "Ga", "Ga", "Ga", "O", "O", "O", "O", "Ga", "Ga", "Ga", "Ga", "O", "O", "O", "O", "O", "O", "O", "O", "Ga", "Ga", "Ga", "Ga", "O", "O", "O", "O", "Ga", "Ga", "Ga", "Ga", "O", "O", "O", "O", "O", "O", "O", "O", "Ga", "Ga", "Ga", "Ga", "O", "O", "O", "O", "Ga", "Ga", "Ga", "Ga", "O", "O", "O", "O", "O", "O", "O", "O", "Ga", "Ga", "Ga", "Ga", "O", "O", "O", "O", "Ga", "Ga", "Ga", "Ga", "O", "O", "O", "O", "O", "O", "O", "O", "Ga", "Ga", "Ga", "Ga", "O", "O", "O", "O", "Ga", "Ga", "Ga", "Ga", "O", "O", "O", "O", "O", "O", "O", "O", "Ga", "Ga", "Ga", "Ga", "O", "O", "O", "O", "Ga", "Ga", "Ga", "Ga", "O", "O", "O", "O", "Pb", "Pb", "Pb", "Pb", "Pt", "Pt", "Pt", "Pt", "Pt", "Pt", "Pt", "Pt", "Pt", "Pt", "Pt", "Pt", "Pb", "Pt", "Pb", "Pt", "Pb", "Pt", "Pb", "Pt", "Pt", "Pt", "Pt", "Pt", "Pt", "Pt", "Pt", "Pt", "Pb", "Pt", "Pb", "Pt", "Pb", "Pt", "Pb"], "cartesian_positions_angstrom": [[-2.982, -9.79, -14.845], [-0.016, -9.798, -14.813], [-5.98, -0.334, -14.732], [-3.084, -0.309, -14.784], [-3.169, -3.142, -14.724], [-5.931, -3.15, -14.765], [-6.027, -6.947, -14.791], [-3.069, -6.938, -14.782], [-1.504, -4.99, -13.4], [-1.53, -11.166, -12.84], [-4.546, -8.368, -12.819], [-4.534, -11.191, -12.703], [-1.514, -8.362, -12.703], [-1.514, -1.701, -12.717], [-4.551, -5.567, -12.367], [-4.575, -2.615, -12.389], [-1.519, -12.031, -10.792], [-4.557, -12.138, -10.711], [-3.104, -5.941, -10.628], [-6.013, -5.942, -10.631], [-4.557, -8.705, -10.374], [-3.18, -2.781, -10.233], [-5.945, -2.782, -10.229], [-1.524, -3.662, -10.073], [-6.025, -9.876, -9.953], [-3.091, -9.877, -9.949], [-1.52, -9.169, -9.5], [-1.52, -5.59, -9.632], [-3.052, -11.826, -9.596], [-6.063, -11.825, -9.598], [-4.56, -3.79, -9.496], [-4.559, -5.682, -9.343], [-3.028, -1.426, -8.879], [-0.013, -1.425, -8.878], [-4.558, -7.594, -8.802], [-1.52, -7.526, -8.786], [-1.52, -11.573, -8.183], [-4.558, -11.63, -8.131], [-0.034, -5.502, -8.045], [-3.007, -5.502, -8.045], [-1.52, -1.271, -7.481], [-4.558, -1.235, -7.427], [-3.035, -7.365, -7.393], [-0.005, -7.366, -7.393], [-1.52, -3.165, -7.14], [-0.043, -9.322, -7.158], [-2.997, -9.322, -7.157], [-4.558, -3.113, -6.972], [-4.558, -10.279, -6.853], [0.002, -4.132, -6.788], [-3.041, -4.132, -6.788], [-1.52, -10.366, -6.749], [-4.558, -7.07, -6.253], [-3.016, -0.886, -6.274], [-1.52, -7.06, -6.24], [-0.023, -0.886, -6.274], [-4.558, -10.72, -5.058], [-3.034, -4.634, -5.021], [-1.519, -10.787, -4.999], [-0.004, -4.634, -5.021], [-4.557, -7.505, -4.484], [-3.038, -1.377, -4.484], [-1.519, -7.505, -4.484], [0.0, -1.377, -4.484], [-4.557, -2.371, -4.196], [-3.038, -8.498, -4.196], [-1.519, -2.371, -4.196], [0.0, -8.498, -4.196], [-4.557, -4.28, -3.866], [-3.038, -10.408, -3.866], [-1.519, -4.28, -3.866], [0.0, -10.408, -3.866], [-4.557, -6.171, -3.178], [-3.038, -0.043, -3.178], [-1.519, -6.171, -3.178], [0.0, -0.043, -3.178], [-4.557, -10.242, -2.462], [-3.038, -4.115, -2.462], [-1.519, -10.242, -2.462], [0.0, -4.115, -2.462], [-4.557, -12.133, -1.775], [-3.038, -6.005, -1.775], [-1.519, -12.133, -1.775], [0.0, -6.005, -1.775], [-4.557, -1.787, -1.445], [-3.038, -7.915, -1.445], [-1.519, -1.787, -1.445], [0.0, -7.915, -1.445], [-4.557, -8.908, -1.156], [-3.038, -2.78, -1.156], [-1.519, -8.908, -1.156], [0.0, -2.78, -1.156], [-4.557, -5.652, -0.616], [-3.038, -11.78, -0.616], [-1.519, -5.652, -0.616], [0.0, -11.78, -0.616], [-4.557, -9.376, 0.616], [-3.038, -3.248, 0.616], [-1.519, -9.376, 0.616], [0.0, -3.248, 0.616], [-4.557, -6.119, 1.156], [-3.038, -12.247, 1.156], [-1.519, -6.119, 1.156], [0.0, -12.247, 1.156], [-4.557, -0.985, 1.445], [-3.038, -7.113, 1.445], [-1.519, -0.985, 1.445], [0.0, -7.113, 1.445], [-4.557, -2.894, 1.775], [-3.038, -9.022, 1.775], [-1.519, -2.894, 1.775], [0.0, -9.022, 1.775], [-4.557, -4.785, 2.462], [-3.038, -10.913, 2.462], [-1.519, -4.785, 2.462], [0.0, -10.913, 2.462], [-4.557, -8.857, 3.178], [-3.038, -2.729, 3.178], [-1.519, -8.857, 3.178], [0.0, -2.729, 3.178], [-4.557, -10.747, 3.866], [-3.038, -4.619, 3.866], [-1.519, -10.747, 3.866], [0.0, -4.619, 3.866], [-4.557, -0.401, 4.196], [-3.038, -6.529, 4.196], [-1.519, -0.401, 4.196], [0.0, -6.529, 4.196], [-4.557, -7.522, 4.484], [-3.038, -1.394, 4.484], [-1.519, -7.522, 4.484], [0.0, -1.394, 4.484], [-4.559, -4.277, 5.033], [-3.037, -10.405, 5.033], [-1.521, -4.261, 5.019], [0.002, -10.388, 5.022], [-4.574, -7.992, 6.258], [-3.025, -1.845, 6.265], [-1.523, -7.995, 6.255], [0.009, -1.851, 6.256], [-1.532, -4.726, 6.783], [-6.066, -10.852, 6.789], [-3.029, -10.872, 6.811], [-4.567, -4.74, 6.812], [-3.042, -5.735, 7.091], [-4.556, -11.846, 7.117], [-1.499, -11.844, 7.115], [-0.02, -5.722, 7.12], [-3.055, -7.654, 7.404], [-1.504, -1.499, 7.421], [-6.085, -7.64, 7.416], [-4.543, -1.507, 7.419], [-3.051, -9.525, 8.095], [-1.494, -3.4, 8.096], [-4.552, -3.39, 8.092], [-0.016, -9.539, 8.125], [-6.055, -1.334, 8.802], [-1.534, -7.482, 8.798], [-3.022, -1.306, 8.849], [-4.578, -7.456, 8.832], [-2.961, -3.169, 9.489], [-4.626, -9.336, 9.516], [-1.594, -9.384, 9.547], [-6.007, -3.252, 9.548], [-3.0, -5.1, 9.824], [-4.569, -11.259, 9.944], [-1.613, -11.295, 9.929], [-5.982, -5.176, 9.927], [-1.483, -6.069, 9.96], [-0.037, -12.198, 10.015], [-4.455, -6.224, 10.271], [-3.103, -0.136, 10.377], [-3.119, -9.006, 10.648], [-4.474, -2.91, 10.661], [-1.43, -2.929, 10.692], [-0.096, -9.039, 10.714], [-0.749, -1.359, 12.299], [-0.677, -6.994, 12.52], [-3.694, -3.813, 12.556], [-3.56, -9.976, 12.594], [-3.804, -6.619, 12.63], [-0.271, -9.894, 12.72], [-3.379, -0.624, 12.827], [-2.188, -8.306, 14.484], [-5.147, -2.286, 14.399], [-1.926, -11.208, 14.519], [-5.3, -5.263, 14.488], [-2.007, -2.625, 14.442], [-5.128, -8.197, 14.539], [-2.072, -5.463, 14.604], [-5.221, -11.626, 14.532], [-0.581, -3.94, 16.482], [-3.691, -3.97, 16.38], [-3.547, -0.804, 16.202], [-0.696, -0.853, 16.231], [-0.532, -9.799, 16.42], [-3.703, -9.923, 16.319], [-3.619, -6.952, 16.567], [-0.576, -6.888, 16.523], [-5.124, -5.416, 18.469], [-5.112, -2.228, 18.111], [-2.165, -2.366, 18.152], [-2.112, -11.427, 18.073], [-5.161, -11.571, 18.088], [-5.134, -8.404, 18.469], [-2.064, -8.407, 18.442], [-2.106, -5.417, 18.474], [-0.557, -3.654, 20.075], [-3.635, -3.702, 20.209], [-3.578, -0.756, 20.002], [-0.616, -0.773, 20.009], [-0.57, -10.167, 20.102], [-3.62, -10.088, 20.108], [-3.624, -6.894, 20.398], [-0.587, -6.926, 20.473]]}}], "notes_on_the_results": {"notes": ["the search could add or remove atoms at the chemical potentials given, as if from a reservoir, and the interface energy includes what that gained; had the two crystals been their only source, with pure elements left over, the same cells would give 1.57 J/m², or less if those elements reacted in turn", "the valence edge is the highest level on the k-mesh, without spin–orbit coupling, so the gap and the hole barrier may be a little over this method's converged values"]}, "run_times": ["structure search with the learned potential PET-MAD, 2 runs (211 to 215 atoms): 694 to 1,010 s each on 16 vCPUs (AMD EPYC, Intel Xeon).", "r²SCAN relaxation, 2 runs (211 to 215 atoms): 332 to 734 s each on 16 vCPUs (Intel Xeon).", "r²SCAN single point (211 atoms): 1,474 s on 16 vCPUs (Intel Xeon).", "r²SCAN single point (215 atoms): 296 s on 16 vCPUs (Intel Xeon)."]}